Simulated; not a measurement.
{"formula": "SrHf4(AsO4)6", "space_group": "R-3", "property": "dielectric response", "method": {"name": "r²SCAN perturbation theory, at 0 K", "program": "dft", "known_error": "In our tests against measurements, in r²SCAN, electronic permittivities under 5, in transition metals' compounds, were typically 10% off (4 crystals), and static ones under 20 were 4% off (85, mostly measured at room temperature)."}, "notes": ["The indices and the reflectance, at normal incidence, hold well below the gap and above the vibrations, and the polarisability is by Clausius and Mossotti's relation. A single permittivity is a mean over directions, and the single index and the reflectance follow from the mean electronic permittivity. The principal indices are listed lowest first, and the birefringence is their spread.", "Tensors have x along a and y in the plane of a and b, and a Born tensor is that of the atom at its site's listed position, with a row for each direction of the field. An element's sites are numbered in the structure's order.", "The listed frequencies are harmonic, at Γ and transverse, with each degenerate set given once. Stability away from Γ wasn't calculated.", "The values leave out spin–orbit coupling.", "The remaining notes are on the crystal's structure and ground state.", "The gap in r²SCAN is typically 20 to 30% too narrow, by our tests."], "structure": {"cell": {"a": 8.931, "c": 23.975}, "sites": [["Sr", "3a", 0, 0, 0], ["Hf", "6c", 0, 0, 0.1466], ["Hf", "6c", 0, 0, 0.3553], ["As", "18f", 0.0058, 0.2863, 0.748], ["O", "18f", 0.0044, 0.8119, 0.1914], ["O", "18f", 0.0148, 0.182, 0.0866], ["O", "18f", 0.0746, 0.2184, 0.4012], ["O", "18f", 0.0819, 0.2162, 0.6963]], "relaxed_in": "r²SCAN", "starting_structure": "a guess, made by putting other elements into another crystal's structure, and relaxing or resizing it with learned potentials"}, "values": {"static_permittivity": 10.7, "electronic_permittivity": 2.99, "ionic_permittivity": 7.72, "refractive_index": 1.73, "principal_refractive_indices": [1.727, 1.727, 1.731], "birefringence": 0.004, "reflectance_below_the_gap": 0.071, "electronic_polarisability_Å3_per_formula_unit": 52.5, "static_permittivity_tensor": [[11.7, 0, 0], [0, 11.7, 0], [0, 0, 8.83]], "electronic_permittivity_tensor": [[2.98, 0, 0], [0, 2.98, 0], [0, 0, 3.0]], "born_charges_e": [{"site": "Sr", "mean": 2.61, "tensor": [[2.34, -0.08, 0], [0.08, 2.34, 0], [0, 0, 3.14]]}, {"site": "Hf1", "mean": 5.57, "tensor": [[5.29, -0.22, 0], [0.22, 5.29, 0], [0, 0, 6.13]]}, {"site": "Hf2", "mean": 5.53, "tensor": [[5.7, -0.83, 0], [0.83, 5.7, 0], [0, 0, 5.18]]}, {"site": "As", "mean": 3.98, "tensor": [[3.96, 0.16, 0.49], [-0.56, 4.15, -0.13], [0.62, 0.45, 3.83]]}, {"site": "O1", "mean": -2.03, "tensor": [[-1.35, 0.6, -0.68], [0.69, -2.28, 1.22], [-0.75, 1.13, -2.45]]}, {"site": "O2", "mean": -2.11, "tensor": [[-1.95, 1.05, -0.4], [0.99, -2.39, 0.63], [-0.46, 0.77, -1.99]]}, {"site": "O3", "mean": -2.06, "tensor": [[-1.41, 0.81, 0.4], [0.78, -3.2, -1.09], [0.47, -1.12, -1.57]]}, {"site": "O4", "mean": -1.92, "tensor": [[-1.44, 0.47, 0.51], [0.45, -2.2, -0.94], [0.47, -0.95, -2.11]]}], "infrared_active_frequencies_cm-1": [45, 86, 99, 110, 121, 156, 175, 179, 196, 198, 216, 224, 238, 251, 269, 290, 291, 328, 352, 374, 376, 398, 404, 416, 461, 486, 805, 831, 849, 864, 922, 942, 1002, 1008], "permittivity_that_each_adds": [1.8, 0.09, 0.01, 0.3, 0.14, 0.13, 0.76, 0.05, 0.39, 0.44, 0.09, 0.52, 0.0, 0.51, 0.27, 0.59, 0.02, 0.0, 0.1, 0.34, 0.03, 0.05, 0.04, 0.02, 0.13, 0.03, 0.38, 0.23, 0.04, 0.19, 0.0, 0.01, 0.02, 0.01], "other_optical_frequencies_cm-1": [60, 84, 84, 110, 110, 124, 130, 165, 176, 180, 200, 233, 240, 253, 286, 319, 325, 333, 365, 378, 379, 408, 417, 437, 468, 510, 813, 838, 852, 855, 864, 938, 970, 1004], "highest_polar_longitudinal_frequency_cm-1": 1033}, "ground_state": {"method": "r²SCAN", "program": "dft", "energy_above_hull_meV_per_atom": 0, "magnetic_order": "none"}, "notes_on_the_results": {"notes": ["Of the 7.72 that the ions add to the mean permittivity, 1.80 comes from the vibration at 45 cm⁻¹ (kinetic energy 62% Sr and 26% O) and 0.76 from that at 175 cm⁻¹ (62% O, 25% Hf and 12% As). The polar vibrations' mean frequency, weighted by what each adds and taken over inverse squares, is 87 cm⁻¹.", "The lowest optical vibration's kinetic energy is 62% Sr and 26% O, and the highest one's 88% O and 12% As.", "The structure's symmetry forbids piezoelectricity."]}, "run_times": {"this_property": ["r²SCAN DFPT Γ-point phonons, permittivity and Born charges with their ground state (35 atoms, 16 k-points, further k-points of its own for the field's response): 2.9 min on 16 vCPUs (Intel Xeon)."]}}